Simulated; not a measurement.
{"formula": "AgCuS", "space_group": "Pnma", "property": "lattice thermal conductivity", "of": {"temperature_K": 300}, "method": {"name": "the phonons' Boltzmann equation with three-phonon, four-phonon and isotope scattering, and wave-like tunnelling between branches, on forces from r²SCAN", "program": "The DFT code, phono3py 4.13 and FourPhonon 1.3, with our own scripts for the force constants", "known_error": "In our tests near 300 K, some in PBEsol, crystals that were too anharmonic for this method or had imaginary modes came out at 0.3 to 4 times the measured value."}, "notes": ["Wavevectors q are in the reciprocal axes of the conventional cell.", "The remaining notes are on the crystal's structure and ground state.", "A measured crystal that otherwise matches it is reported with a distortion to a lower symmetry, which the calculated one lacks.", "r²SCAN puts Cu's and Ag's filled d levels too high, so such a compound's gap is typically 0.6 to 1.1 eV too narrow, and can close."], "caution": "Some of these results are doubtful; see the notes after them.", "structure": {"cell": {"a": 8.156, "b": 3.98, "c": 6.577}, "sites": [["Ag", "4c", 0.0127, 0.25, 0.1787], ["Cu", "4c", 0.24, 0.25, 0.8015], ["S", "4c", 0.2268, 0.25, 0.4519]], "relaxed_in": "r²SCAN", "starting_structure": "a measured one from the Crystallography Open Database"}, "values": {"conductivity_W_per_m_K": null}, "ground_state": {"method": "r²SCAN", "program": "dft", "energy_above_hull_meV_per_atom": 17, "magnetic_order": "none"}, "notes_on_the_results": {"notes": ["The conductivity isn't settled, since at 300 K the calculated widths of its phonons are on average 28.9% of their frequencies, counting none as over 100%, and we trust this perturbation theory only up to 8%. Without four-phonon scattering, whose calculated rates are unsure once they are so high, the mean width would be 10.5%. The fitted force constants give no imaginary phonon.", "The solution itself came to 0.45 W/(m K), as a mean over directions. That and the figures below may be far off, and count as no values. In our tests, crystals that were too anharmonic mostly came out at 0.4 to 0.9 times their measured conductivities, but CuI at 4 times. The force constants were fitted to the forces in 118 randomly displaced supercells, with Born charges found by perturbation theory with r²SCAN.", "By direction, the solution came to 0.38 W/(m K) along a, 0.56 along b and 0.40 along c.", "The heat capacity is 2.19 MJ/(m³ K). In displacements as large as classical thermal motion's, the cubic forces are 30% of the harmonic ones. The strongest bonds set that figure, which says little of a loosely held atom. Over all the modes, most of which carry little heat, the phonons' widths are on average 28.9% of their frequencies, and would be 10.5% without four-phonon scattering. Four-phonon collisions make 36% of the scattering of those that carry the heat.", "Half of the heat is carried by phonons below 120 cm⁻¹, and nine tenths below 311, in a spectrum that reaches 349 and whose widest gap runs from 161 to 209. Half is carried by free paths of over 0.53 nm, in modes that hold 9.7% of the heat capacity. Half is carried by phonons that are faster than 1.4 km/s, and half by those that live longer than 0.34 ps. These medians follow whichever modes still carry the heat, so more scattering can raise them.", "By frequency, in steps of 50 cm⁻¹ from zero, the shares of the heat are 20, 19, 26, 3, 8, 9 and 15%. By branch, counted from the lowest at each wavevector, the first 6 carry 9, 6, 3, 1, 1 and 1%, and the other 30 together 80%.", "These are the 8 modes with the largest shares of the heat on this mesh of 637 wavevectors, each with its number of equivalent wavevectors, its frequency, speed and lifetime, and their joint share: branch 1 at q = (1/7, 1/13, 0), ×4, 13 cm⁻¹, 1.4 km/s, 9.0 ps, 1.3%; branch 2 at q = (0, 0, 1/7), ×2, 12 cm⁻¹, 1.6 km/s, 10 ps, 1.3%; branch 1 at q = (0, 0, 1/7), ×2, 9 cm⁻¹, 1.2 km/s, 14 ps, 1.1%; branch 2 at q = (1/7, 0, 0), ×2, 7 cm⁻¹, 1.2 km/s, 19 ps, 1.1%; branch 1 at q = (1/7, 0, 1/7), ×4, 14 cm⁻¹, 1.4 km/s, 6.5 ps, 1.1%; branch 1 at q = (1/7, 0, 0), ×2, 7 cm⁻¹, 1.2 km/s, 14 ps, 0.8%; branch 2 at q = (0, 1/13, 0), ×2, 11 cm⁻¹, 1.6 km/s, 6.2 ps, 0.7%; branch 2 at q = (1/7, 0, 1/7), ×4, 17 cm⁻¹, 1.9 km/s, 2.5 ps, 0.7%. The modes nearest Γ also stand for the longer waves that the mesh misses, so their shares, and those of the lowest frequencies, depend on the mesh. The four-phonon rates are sampled at random, so the lifetime and share of a mode that is scattered mostly that way can be far off.", "It would be 47% higher without four-phonon scattering, 1% higher with one isotope of each element, and the same by relaxation times, which treat every collision as resisting the flow. Tunnelling between modes gives 44% of it, or 0.20 W/(m K), which is left out of the shares of the heat above. Our own correction for the longest sound waves, which phono3py's mesh samples poorly, gives 3% of the conductivity. In grains of 100 nm, whose walls scatter every phonon, it is 0.44 W/(m K), or 98% as much. Of the heat in those grains, tunnelling aside, half is carried below 121 cm⁻¹ and nine tenths below 311, and the lowest three branches carry 16%. With the bulk crystal's tunnelling, the conductivity within such a grain is 0.37 W/(m K) along a, 0.56 along b and 0.40 along c. Tunnelling isn't calculated again for the mean values without four-phonon scattering, with one isotope of each element and in grains, but is held at 0.20 W/(m K).", "By the fitted force constants, the lowest optical mode at Γ is 30 cm⁻¹, moving the atoms mostly along c, with 95% of its kinetic energy on Ag; and the lowest mode of the waves that double the cell, at q = (1/2, 0, 0), is 22 cm⁻¹, moving the atoms mostly along c, with 73% of its kinetic energy on Ag and 17% on Cu. Under 40 cm⁻¹ the fit can be off by tens of cm⁻¹, and can hide a weak instability.", "At 300 K its phonons are strongly damped. Heat then also shifts their frequencies, which is left out, and can change the value by a third or more.", "A separate calculation of its harmonic spectrum, by frozen waves, found no imaginary mode at its own wavevectors.", "The remaining notes are on the crystal's structure and ground state.", "The crystal's relaxation began in space group Pmc2_1 with 12 atoms in the primitive cell, and ended within 0.03 Å of the higher symmetry of space group Pnma."]}, "run_times": {"this_property": ["Drawing of randomly displaced supercells: 2 s on 4 vCPUs (AMD EPYC).", "r²SCAN single point, 94 runs: from 10 s (48 atoms, 2×2×2 k-mesh) to 46 s (60 atoms, 8 k-points) on 16 vCPUs, summing to 32 min.", "r²SCAN single point, 28 runs (36 atoms): from 32 s (8 k-points) to 46 s (12 k-points) on 4 vCPUs (AMD EPYC), summing to 19 min.", "r²SCAN DFPT permittivity and Born charges with their ground state (12 atoms, 200 k-points, further k-points of its own for the field's response): 77 s on 16 vCPUs (AMD EPYC).", "phono3py and FourPhonon, phonon Boltzmann transport with three-phonon scattering and randomly sampled four-phonon processes, after a fit of force constants to given forces (12 atoms, 637 three-phonon q-points): 2.7 min on 16 vCPUs (AMD EPYC).", "Together these used 11 vCPU-hours."]}}